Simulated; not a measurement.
{"formula": "La2MnIr4Ga3", "space_group": "P-4m2", "property": "altermagnetism and spin splitting", "method": {"name": "r²SCAN", "program": "dft", "known_error": "Its classing of a given order agreed with a second analysis for all 137 antiferromagnets in our tests, so it is as sure as the calculated order and structure."}, "notes": ["In the calculated order, spins are opposed in all of the Mn–Mn pairs at 4.28 Å and in none at 6.06 Å. The real crystal's pattern can be another.", "The values leave out spin–orbit coupling.", "The remaining notes are on the crystal's structure and ground state.", "r²SCAN can give a metal moments that are too large, or that the real one lacks, and can choose the wrong order."], "values": {"is_altermagnet": false, "largest_spin_moment_within_a_sphere_μB": 3.76}, "structure": {"cell": {"a": 4.282, "c": 10.321}, "sites": [["La", "2g", 0, 0.5, 0.2611], ["Mn", "1a", 0, 0, 0], ["Ir", "1c", 0.5, 0.5, 0.5], ["Ir", "1d", 0, 0, 0.5], ["Ir", "2g", 0, 0.5, 0.8674], ["Ga", "1b", 0.5, 0.5, 0], ["Ga", "2g", 0, 0.5, 0.6231]], "relaxed_in": "r²SCAN", "starting_structure": "a calculated one from the Alexandria database"}, "ground_state": {"method": "r²SCAN", "program": "dft", "energy_above_hull_meV_per_atom": 0, "magnetic_order": "antiferromagnetic"}, "notes_on_the_results": {"notes": ["It isn't an altermagnet, since a translation takes one spin's atoms to the other's, which makes the two spins' bands the same at every k-point. None of the orders that were searched is one."]}}